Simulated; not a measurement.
{"formula": "BiAlGeO5", "space_group": "C2/c", "property": "Bader charges", "method": {"name": "r²SCAN, with Bader's analysis of the density", "program": "our DFT code", "known_error": "In our tests on over 100 crystals, our DFT code's and VASP's mean charges of an element differed by 0.01 e in the median, and by about 0.3 e at most, in perchlorates, where our DFT code's match a calculation with all the electrons."}, "notes": ["Sites are numbered by element in the order of the structure's list, and are given only where an element's atoms differ by 0.05 e or more.", "A Bader charge is not an oxidation state: in a salt it's usually smaller, and in an alloy it also counts how the atoms share the space.", "Our own script averages the atoms' charges, and gives any maximum of the density on a bond between two like atoms of a non-metal or metalloid to those atoms.", "The values leave out spin–orbit coupling.", "The remaining notes are on the crystal's structure and ground state.", "With spin–orbit coupling a gap in r²SCAN is usually too narrow, so it needn't be nearer the real one than the gap without."], "structure": {"cell": {"a": 6.626, "b": 8.868, "c": 6.948, "beta": 112.59}, "sites": [["Bi", "4e", 0, 0.3092, 0.25], ["Al", "4a", 0, 0, 0], ["Ge", "4e", 0, 0.6778, 0.25], ["O", "4e", 0, 0.0676, 0.25], ["O", "8f", 0.1051, 0.205, 0.6029], ["O", "8f", 0.2002, 0.4322, 0.9319]], "relaxed_in": "r²SCAN", "starting_structure": "a calculated one from the Alexandria database"}, "values": {"mean_charges_e": {"Bi": 2.02, "Al": 2.6, "Ge": 2.45, "O": -1.41}, "charges_of_unlike_sites_e": {"O1": -1.51, "O2": -1.38, "O3": -1.4}, "mean_basin_volumes_Å3": {"Bi": 17.2, "Al": 3.3, "Ge": 7.6, "O": 13.2}}, "ground_state": {"method": "r²SCAN", "program": "our DFT code", "energy_above_hull_meV_per_atom": 38, "magnetic_order": "none"}, "notes_on_the_results": {"notes": ["The remaining notes are on the crystal's structure and ground state.", "Another structure of this formula, one built by analogy with a form of YAlGeO₅, in space group Pbam, lies 25 meV per atom below the crystal.", "Without spin–orbit coupling, a wide gap in r²SCAN of an oxide of Bi is typically within about 10% of the measured edge of absorption."]}, "run_times": {"this_property": ["Our DFT code, r²SCAN single point with Bader charges (16 atoms, 245 k-points): 10 s on 16 vCPUs (AMD EPYC)."]}}